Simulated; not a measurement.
{"formula": "Cs3SbF6", "space_group": "R3", "property": "refractive index and optical absorption", "method": {"name": "r²SCAN by independent particles, moved to HSE06's gap, without excitons, local fields, phonons or spin–orbit coupling", "program": "dft", "known_error": "In our tests on 54 crystals with direct gaps over 1.2 eV, it missed the refractive index measured below the gap by 3% on average, while Abbe numbers were about a quarter too high, and absorption near the edge was often only half the measured."}, "notes": ["The onsets rest on HSE06's gap, which is too narrow in such halides, and leave out excitons, which lower a real edge and so take back part of that error. In our tests on five, that gap lay from 1.5 eV under the measured edge of absorption to 0.3 above it.", "Coordinates of k are in the reciprocal axes of the conventional cell.", "The remaining notes are on the crystal's structure and ground state.", "The gap of a halide in r²SCAN is typically 25 to 35% too narrow, by our tests."], "structure": {"cell": {"a": 7.11, "c": 16.109}, "sites": [["Cs", "3a", 0, 0, 0], ["Cs", "3a", 0, 0, 0.2495], ["Cs", "3a", 0, 0, 0.4985], ["Sb", "3a", 0, 0, 0.7503], ["F", "9b", -0.0107, 0.3952, 0.4597], ["F", "9b", 0.1452, 0.7166, 0.3342]], "relaxed_in": "r²SCAN", "starting_structure": "a calculated one from the Alexandria database"}, "values": {"refractive_index_at_long_wavelengths": 1.57, "electronic_permittivity": 2.46, "refractive_index_at_589_nm": 1.59, "refractive_index_at_589_nm_by_polarisation": {"across c": 1.59, "along c": 1.57}, "birefringence_at_long_wavelengths": 0.018, "birefringence_at_589_nm": 0.02, "abbe_number": 44, "onset_of_direct_absorption_at_1_per_μm_eV": 5.96, "onset_above_band_gap_eV": 0.09, "onset_of_direct_absorption_at_10_per_μm_eV": 5.96, "direct_absorption_at_589_nm_per_μm": 0, "efficiency_of_an_ideal_solar_cell_0.5_μm_thick_by_direct_absorption_percent": 0.0}, "ground_state": {"method": "r²SCAN", "program": "dft", "energy_above_hull_meV_per_atom": 49, "magnetic_order": "none"}, "notes_on_the_results": {"notes": ["Every transition is moved up by 0.82 eV, which makes the least direct gap 5.96 eV, as in HSE06. The band gap in HSE06 is 5.87 eV, and without phonons nothing is absorbed between the two.", "The transition across r²SCAN's least direct gap, at the zone-boundary point k = (0.5, 0, 0.5), is allowed: its Kane energy 2|p|²/m is 1.51 eV, as a mean over polarisations (1.9 across c and 0.64 along c).", "Up to 13 eV, the mean ε₂, smoothed by 0.1 eV, has 7 peaks, of which the lowest in energy and the most prominent are 2.5 at 6.1 eV, 2.9 at 6.6 eV, 2.2 at 9.4 eV and 1.8 at 11.0 eV.", "Spin–orbit coupling, which is left out, narrows the band gap by 0.06 eV, but hardly changes the least direct one."]}, "run_times": {"this_property": ["HSE06 single point with band energies (10 atoms, 3×3×3 k-mesh, bands at 5 k-points): 33 s on 16 vCPUs (Intel Xeon).", "r²SCAN single point with independent-particle optics (10 atoms, 4×4×4 k-mesh, 86 bands, k·p interpolation between the k-points): 37 s on 4 vCPUs (Intel Xeon).", "r²SCAN single point with independent-particle optics (10 atoms, 4×4×4 k-mesh, 1 k-point for the optics, 26 empty bands): 18 s on 4 vCPUs (Intel Xeon).", "Together these used 12 vCPU-minutes."]}}